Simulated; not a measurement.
{"formula": "Bi2CdS4", "space_group": "C2/m", "property": "band gap", "method": {"name": "HSE06, without phonons or spin–orbit coupling, but for the values that name the coupling", "program": "dft", "known_error": "In our tests on 56 compounds of Tl, Pb or Bi, HSE06 without spin–orbit coupling missed the measured gap by 0.5 eV on average, and was usually too wide."}, "notes": ["HSE06's band edges were sought on its k-mesh, at points where the ground state's bands lie at or near their edges, and where its own levels pointed to a narrower gap. So a place that symmetry doesn't fix is usually taken from those bands, and is only rough.", "The change that spin–orbit coupling makes to the gap is from HSE06 made self-consistent with it.", "In our tests on 16 gaps under 4 eV, HSE06 with the coupling was 0.2 eV narrower than measured on average, and it can be 1 eV narrower in an ionic crystal.", "Coordinates of k are in the reciprocal axes of the conventional cell."], "structure": {"cell": {"a": 13.032, "b": 3.976, "c": 14.695, "beta": 116.31}, "sites": [["Bi", "4i", 0.2157, 0, 0.3683], ["Bi", "4i", 0.3485, 0, 0.1414], ["Cd", "2a", 0, 0, 0], ["Cd", "2c", 0, 0, 0.5], ["S", "4i", 0.0054, 0, 0.1762], ["S", "4i", 0.1761, 0, 0.6828], ["S", "4i", 0.3348, 0, 0.9573], ["S", "4i", 0.3933, 0, 0.5565]], "relaxed_in": "r²SCAN+rVV10", "starting_structure": "a calculated one from the Open Quantum Materials Database"}, "values": {"band_gap_eV": 1.98, "gap_type": "indirect", "valence_top_at": "near k = (0.01, 0.19, 0.01)", "conduction_bottom_at": "near k = (0.67, 0, 0)", "least_direct_gap_eV": 2.14, "least_direct_gap_at": "near k = (0.67, 0, 0)", "band_gap_with_spin_orbit_eV": 1.51, "least_direct_gap_with_spin_orbit_eV": 1.68}, "ground_state": {"method": "r²SCAN+rVV10", "program": "dft", "energy_above_hull_meV_per_atom": 0, "band_gap_eV": 1.62, "band_gap_with_spin_orbit_eV": 1.17, "magnetic_order": "none"}, "run_times": {"this_property": ["HSE06 single point with band energies (14 atoms, 36 k-points, bands at 12 k-points): 32 s on 16 vCPUs (AMD EPYC).", "HSE06 single point with band energies (14 atoms, 15 k-points, bands at 3 k-points): 12 s on 16 vCPUs (Intel Xeon).", "HSE06+SOC single point with band energies (14 atoms, 15 k-points, bands at 3 k-points): 70 s on 32 vCPUs (Intel Xeon).", "Together these used 49 vCPU-minutes."]}}